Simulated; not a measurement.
{"formula": "SrLaMn2O6", "space_group": "Imm2", "property": "orbital make-up of the electronic states", "method": {"name": "r²SCAN+U (U = 1.7 eV on Mn), with Löwdin's projections of the states", "program": "our DFT code", "known_error": "In our tests on eleven compounds of Cr to Ni, VASP's U, which acts on other orbitals than our DFT code's, gave the d states 1 to 9 points more of the valence edge, in one made the lowest empty state another band's, and moved the d states' centre up by up to 0.4 eV and the anion's p down by up to 0.6 in the five where those were compared, while another choice of orbitals often changes a share by 10 to 60% of itself."}, "notes": ["Our DFT code projects the states on free atoms' orbitals, made orthogonal by Löwdin's method, and our own script averages over energy, so counts and shares are approximate.", "A shell's centre is the mean energy of the middle 80% of its filled states, over all its element's atoms, and its marks are the means around their 10% and 90% points. Its count includes its share of the bonds, so a formally empty shell has one too.", "What a shell has below the lowest energy that is counted, as in the 2s bands of N, O and F, is left out, so its count can be short.", "Energies are from the Fermi level, and states are counted down to −12 eV. A shell may have gaps between its marks, so its centre is a mean and needn't be a level. Weight in a distant band can pull a mark far out, and the centre too.", "The U lowers the filled states of the shell that it acts on and raises the empty ones, so these figures depend on its size.", "Densities of states are of both spins, and are converged to about 5%, except beside narrow peaks and in dips. Those at the Fermi level are averaged over about 0.1 eV, so beside a steep edge they take in its tail.", "The rest of the states lies in shells that aren't named, such as most elements' outer s, or in no orbital, as between the atoms. Most metals' empty p shells aren't projected on, so their neighbours' counts and shares take in part of that weight.", "The empty d shell of Sr is projected on for the shares, and not for the counts.", "The d shells of Sr and La are wide enough to take in part of the neighbours' states, so their weight in the filled states and at the Fermi level can be too high.", "The f shell of La is empty in the free atom, so its count is mixed in from other states, and its weight in the filled states and at the Fermi level depends much on the projection.", "The remaining notes are on the crystal's structure and ground state.", "r²SCAN+U can choose the wrong magnetic order, or give one to a crystal that really has none."], "caution": "The crystal's structure or ground state is in some doubt; see the notes after the results.", "values": {"filled_shells": {"La 5d": {"electrons_per_atom": 1.1, "centre_eV": -3.85, "lower_mark_eV": -6.0, "upper_mark_eV": -2.0}, "La 4f": {"electrons_per_atom": 0.2, "centre_eV": -2.91, "lower_mark_eV": -5.3, "upper_mark_eV": -1.7}, "Mn 3d": {"electrons_per_atom": 4.8, "centre_eV": -4.48, "lower_mark_eV": -6.3, "upper_mark_eV": -1.5}, "O 2p": {"electrons_per_atom": 5.0, "centre_eV": -3.49, "lower_mark_eV": -5.9, "upper_mark_eV": -1.7}}, "states_at_the_fermi_level_per_eV_per_atom": 0.11, "mean_states_per_eV_per_atom_in_ranges_from_the_fermi_level": {"−1.5 to 0 eV": 0.12, "−0.3 to 0 eV": 0.12, "0 to 0.3 eV": 0.096, "0 to 1.5 eV": 0.089}, "shares_at_the_fermi_level_percent": {"Mn 3d": 56, "O 2p": 35, "the rest": 9}, "states_at_the_fermi_level_per_eV_per_atom_of_its_element": {"Sr 4d": 0.003, "La 5d": 0.005, "La 4f": 0.001, "Mn 3d": 0.3, "O 2p": 0.062}}, "structure": {"cell": {"a": 5.458, "b": 7.675, "c": 5.502}, "sites": [["Sr", "2a", 0, 0, 0], ["La", "2b", 0, 0.5, 0.0033], ["Mn", "4d", 0, 0.2499, 0.5004], ["O", "2a", 0, 0, 0.4585], ["O", "2b", 0, 0.5, 0.554], ["O", "8e", 0.2462, 0.2746, 0.2463]], "relaxed_in": "r²SCAN+U (U = 1.7 eV on Mn)", "starting_structure": "a guess, made by putting other elements into another crystal's structure, and relaxing or resizing it with learned potentials"}, "ground_state": {"method": "r²SCAN+U", "program": "our DFT code", "energy_above_hull_meV_per_atom": 0, "magnetic_order": "ferromagnetic"}, "notes_on_the_results": {"notes": ["Within 1.5 eV of the Fermi level the density of states, per eV and atom and averaged over about 0.1 eV, is highest (0.97) at the lower end of that range. Within 1.5 eV of the Fermi level it is lowest (0.012) at −1.20 eV.", "The remaining notes are on the crystal's structure and ground state.", "The crystal's relaxation began in space group Pmn2_1 with 20 atoms in the primitive cell, and ended within 0.03 Å of the higher symmetry of space group Imm2.", "The electrons with a U may settle in several states, and this is the lowest that a search found in this cell.", "The crystal comes out as a metal with its U, which suits insulators: a U favours moments, and an order of charges or orbitals that would open a gap can be missed."]}, "run_times": {"this_property": ["Our DFT code, r²SCAN+U single point with density of states, 2 runs (20 atoms, 245 k-points, 1,296-point k-mesh for the density of states, spin-polarised): 2.2 to 5.6 min each on 16 vCPUs.", "Of these, the runs added for the analysis of the shells (methods run: r²SCAN+U) used 36 vCPU-minutes.", "Of these, the runs added for the analysis of the Fermi level (methods run: r²SCAN+U) used 90 vCPU-minutes.", "A calculation may also rest on runs that weren't added for it."]}}